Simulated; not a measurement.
{"formula": "Ti2VO6", "space_group": "P4_2/mnm", "property": "lattice thermal conductivity", "of": {"temperature_K": 300}, "method": {"name": "harmonic phonons by finite displacements in r²SCAN+U", "program": "Our DFT code for the forces and phonopy 4.13 for the interpolation, with our own scripts for the force constants and sums", "known_error": "In our tests of r²SCAN, 11 of 136 crystals with a measured structure had an imaginary mode, and in 7 crystals whose lowest mode was at 20i to 73i cm⁻¹, VASP's lay within 9 cm⁻¹ of it."}, "notes": ["Its magnetic state has less symmetry than its space group, as has any distortion that comes with it, which can split modes, and where it makes two kinds of one named point, the softer is listed.", "The remaining notes are on the crystal's structure and ground state.", "r²SCAN+U can choose the wrong magnetic order, or give one to a crystal that really has none.", "A U can give moments to a compound with one d electron that really has none, as it does the metal SrVO₃, and VO₂, whose ions really pair."], "caution": "Some of these results are doubtful; see the notes after them.", "values": {"conductivity_W_per_m_K": null}, "structure": {"cell": {"a": 4.549, "c": 8.904}, "sites": [["Ti", "4e", 0, 0, 0.3308], ["V", "2a", 0, 0, 0], ["O", "4f", 0.2968, 0.2968, 0], ["O", "8j", 0.3043, 0.3043, 0.3332]], "relaxed_in": "r²SCAN+U (U = 1.4 eV on Ti and 1 eV on V)", "starting_structure": "a calculated one from the Alexandria database"}, "ground_state": {"method": "r²SCAN+U", "program": "our DFT code", "energy_above_hull_meV_per_atom": 21, "magnetic_order": "antiferromagnetic"}, "notes_on_the_results": {"notes": ["No conductivity was calculated, since the Boltzmann equation needs every phonon to be real.", "There are imaginary modes at 8 of the 8 wavevectors that were calculated. The lowest calculated mode is 159i cm⁻¹ at Γ. It has 39% of its kinetic energy on O, 39% on V and 23% on Ti, and moves the atoms mostly perpendicular to c. V moves furthest. So the crystal would distort at 0 K, unless zero-point motion prevents it. Heat can make such a structure stable, which harmonic phonons can't show."]}, "run_times": {"this_property": ["Our DFT code, r²SCAN+U single point, 132 runs (spin-polarised): from 61 s (36 atoms, 64 k-points) to 4.4 min (72 atoms, 32 k-points) on 16 vCPUs (AMD EPYC), summing to 5.5 h.", "Our DFT code, PBEsol+U single point, 2 runs (36 atoms, 24 k-points, spin-polarised): 33 to 46 s each on 4 vCPUs (AMD EPYC).", "Our DFT code, PBEsol+U single point (36 atoms, 108 k-points, spin-polarised): 22 s on 16 vCPUs (AMD EPYC).", "Our DFT code, PBEsol+U search for the lowest filling of the orbitals (36 atoms, 8 k-points, spin-polarised, light settings): 3.5 min on 4 vCPUs (AMD EPYC).", "Our DFT code, PBEsol+U relaxation (36 atoms, 24 k-points, spin-polarised, 7 steps): 20 s on 16 vCPUs (AMD EPYC).", "Our DFT code, PBEsol+U single point with band energies, 3 runs (36 atoms, 108 k-points, spin-polarised): from 26 s (bands at 8 k-points) to 54 s (bands at 46 k-points) on 16 vCPUs (AMD EPYC), summing to 2.1 min.", "Our DFT code, PBEsol+U DFPT permittivity and Born charges with their ground state (36 atoms, 72 k-points, 288-point k-mesh for the field's response in a reduced basis, spin-polarised): 8.5 min on 32 vCPUs (AMD EPYC).", "phonopy, phonon spectrum and thermal properties from given force constants (18 atoms): 10 s on 4 vCPUs (Intel Xeon).", "phonopy, phonon density of states from given force constants (18 atoms): 3 s on 4 vCPUs (Intel Xeon).", "Together these used 94 vCPU-hours."]}}